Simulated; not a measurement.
{"formula": "Rh2S3", "space_group": "Pbcn", "property": "electronic permittivity and Born charges", "method": {"name": "HSE06 perturbation theory, with the ions held, on the structure from r²SCAN", "program": "dft", "known_error": "In our tests of HSE06 on 19 crystals without moments, the electronic permittivity was typically 2% from the measured one, and at worst 35% too low."}, "notes": ["The indices and the reflectance, at normal incidence, hold well below the gap and above the vibrations, and the polarisability is by Clausius and Mossotti's relation. A single permittivity is a mean over directions, and the single index and the reflectance follow from the mean electronic permittivity. The principal indices are listed lowest first, and the birefringence is their spread.", "Tensors have x along a and y in the plane of a and b, and a Born tensor is that of the atom at its site's listed position, with a row for each direction of the field. An element's sites are numbered in the structure's order.", "The structure's stability wasn't tested in HSE06."], "caution": "Some of these results are doubtful; see the notes after them.", "structure": {"cell": {"a": 8.514, "b": 6.005, "c": 6.163}, "sites": [["Rh", "8d", 0.1064, 0.2487, 0.0327], ["S", "4c", 0, 0.548, 0.25], ["S", "8d", 0.1515, 0.1092, 0.3935]], "relaxed_in": "r²SCAN", "starting_structure": "a measured one from the Crystallography Open Database"}, "values": {"electronic_permittivity": 15.9, "refractive_index": 3.99, "principal_refractive_indices": [3.915, 3.984, 4.056], "birefringence": 0.141, "reflectance_below_the_gap": 0.359, "electronic_polarisability_Å3_per_formula_unit": 15.7, "electronic_permittivity_tensor": [[15.3, 0, 0], [0, 15.9, 0], [0, 0, 16.5]], "born_charges_e": [{"site": "Rh", "mean": -0.63, "tensor": [[-0.63, 0.49, -1.24], [-0.72, -0.58, -0.59], [-0.79, 0.06, -0.66]]}, {"site": "S1", "mean": 0.33, "tensor": [[1.43, 0, 0.28], [0, -0.24, 0], [0, 0, -0.2]]}, {"site": "S2", "mean": 0.46, "tensor": [[-0.08, 0.24, 0.06], [0.15, 0.7, 0.81], [-0.22, 0.49, 0.76]]}]}, "ground_state": {"method": "r²SCAN", "program": "dft", "energy_above_hull_meV_per_atom": 0, "magnetic_order": "none"}, "notes_on_the_results": {"notes": ["Where the gap without exact exchange is narrow or closed, as it is here, HSE06's electronic permittivity can be far off.", "The remaining notes are on the crystal's structure and ground state.", "In r²SCAN, a gap as narrow as this crystal's is often half the real one, or less."]}, "run_times": {"this_property": ["HSE06 single point (20 atoms, 24 k-points): 32 s on 16 vCPUs (Intel Xeon).", "HSE06 DFPT permittivity and Born charges with their ground state (20 atoms, 24 k-points, further k-points of its own for the field's response): 4.4 min on 32 vCPUs (Intel Xeon).", "Together these used 2.5 vCPU-hours."]}}